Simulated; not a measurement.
{"formula": "YNbSi", "space_group": "I4/mmm", "property": "orbital make-up of the electronic states", "method": {"name": "r²SCAN, with Löwdin's projections of the states", "program": "our DFT code", "known_error": "In our tests on 61 crystals, our DFT code and VASP agreed within 0.05 eV on a centre and 1 point on a share nine times in ten, but another choice of orbitals often changes a share by 10 to 60% of itself, and typically moves a centre by 0.1 eV, or by 0.3 for an early metal's d and 0.7 for a metal's p."}, "notes": ["Our DFT code projects the states on free atoms' orbitals, made orthogonal by Löwdin's method, and our own script averages over energy, so counts and shares are approximate.", "A shell's centre is the mean energy of the middle 80% of its filled states, over all its element's atoms, and its marks are the means around their 10% and 90% points. Its count includes its share of the bonds, so a formally empty shell has one too.", "Energies are from the Fermi level, and states are counted down to −17 eV. A shell may have gaps between its marks, so its centre is a mean and needn't be a level. Weight in a distant band can pull a mark far out, and the centre too.", "Densities of states are of both spins, and are converged to about 5%, except beside narrow peaks and in dips. Those at the Fermi level are averaged over about 0.1 eV, so beside a steep edge they take in its tail.", "The rest of the states lies in shells that aren't named, such as most elements' outer s, or in no orbital, as between the atoms. Most metals' empty p shells aren't projected on, so their neighbours' counts and shares take in part of that weight.", "The d shell of Y is wide enough to take in part of the neighbours' states, so its weight in the filled states and at the Fermi level can be too high.", "The remaining notes are on the crystal's structure and ground state.", "r²SCAN can give a metal moments that are too large, or that the real one lacks, and can choose the wrong order."], "values": {"filled_shells": {"Y 4d": {"electrons_per_atom": 2.1, "centre_eV": -1.76, "lower_mark_eV": -5.7, "upper_mark_eV": -0.3}, "Nb 4d": {"electrons_per_atom": 4.3, "centre_eV": -1.91, "lower_mark_eV": -4.6, "upper_mark_eV": -0.4}, "Si 3p": {"electrons_per_atom": 3.0, "centre_eV": -2.47, "lower_mark_eV": -4.0, "upper_mark_eV": -1.0}}, "states_at_the_fermi_level_per_eV_per_atom": 0.63, "mean_states_per_eV_per_atom_in_ranges_from_the_fermi_level": {"−1.5 to 0 eV": 0.79, "−0.3 to 0 eV": 0.72, "0 to 0.3 eV": 0.55, "0 to 1.5 eV": 0.49}, "shares_at_the_fermi_level_percent": {"Nb 4d": 45, "Y 4d": 29, "Si 3p": 16, "the rest": 10}, "states_at_the_fermi_level_per_eV_per_atom_of_its_element": {"Y 4d": 0.55, "Nb 4d": 0.84, "Si 3p": 0.31}}, "structure": {"cell": {"a": 3.977, "c": 15.709}, "sites": [["Y", "4e", 0, 0, 0.176], ["Nb", "4c", 0, 0.5, 0], ["Si", "4e", 0, 0, 0.3782]], "relaxed_in": "r²SCAN", "starting_structure": "a calculated one from the Alexandria database"}, "ground_state": {"method": "r²SCAN", "program": "our DFT code", "energy_above_hull_meV_per_atom": 39, "magnetic_order": "antiferromagnetic"}, "notes_on_the_results": {"notes": ["Within 1.5 eV of the Fermi level the density of states, per eV and atom and averaged over about 0.1 eV, is highest (1.18) at −1.45 eV. It stays above half of that from −2.53 to −1.23 eV, which reaches beyond those 1.5 eV. Within 1.5 eV of the Fermi level it is lowest (0.32) at +1.00 eV.", "The remaining notes are on the crystal's structure and ground state.", "The crystal lies 39 meV per atom above another structure of this formula, one from OQMD in space group P4/nmm."]}, "run_times": {"this_property": ["Our DFT code, r²SCAN single point with density of states (12 atoms, 243 k-points, 1,445-point k-mesh for the density of states, spin-polarised): 24 s on 16 vCPUs (AMD EPYC)."]}}